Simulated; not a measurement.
{"formula": "Nb2O5", "space_group": "C2/m", "property": "thermal expansion", "method": {"name": "the quasi-harmonic approximation to first order (Grüneisen's relation), by finite displacements in r²SCAN", "program": "The DFT code for the forces and stresses, with our own scripts for the phonons and their sums", "known_error": "In our test of r²SCAN on 31 insulators without moments, mostly simple and all bonded in three dimensions, which left out unsettled results, the mean coefficient near 300 K was typically 9% from the measured one, and nine in ten were within 20%."}, "notes": ["Wavevectors q are in the reciprocal axes of the conventional cell.", "The remaining notes are on the crystal's structure and ground state.", "The gap in r²SCAN is typically 20 to 30% too narrow, by our tests."], "caution": "The crystal's structure or ground state is in some doubt; see the notes after the results.", "values": {"mean_linear_expansion_at_300_K_1e-6_per_K": null}, "structure": {"cell": {"a": 12.895, "b": 3.824, "c": 3.983, "beta": 90.7}, "sites": [["Nb", "4i", 0.1463, 0, 0.0664], ["O", "2a", 0, 0, 0], ["O", "4i", 0.1487, 0, 0.512], ["O", "4i", 0.3152, 0, 0.996]], "relaxed_in": "r²SCAN", "starting_structure": "a calculated one from the Materials Project"}, "ground_state": {"method": "r²SCAN", "program": "dft", "energy_above_hull_meV_per_atom": 8, "magnetic_order": "none"}, "notes_on_the_results": {"notes": ["The expansion isn't settled, since its modes vary too much over the zone: a set of wavevectors and a finer one give mean linear coefficients of −1.7 and −1.2 × 10⁻⁶/K, and differ by up to 1.1 in one direction. Also, its modes vary so much over the zone that these wavevectors don't stand for them, to judge by the learned potentials PET-OMAD and PET-MAD, on structures that the potentials relaxed and DFT didn't. The numbers that follow may be far off, and aren't counted as results. The phonons are frozen waves at 8 special wavevectors, in supercells of up to 28 atoms, with the crystal pulled and pushed by up to 0.8%. As a check, a set that samples the zone more coarsely (4 special wavevectors, in supercells of up to 14 atoms) gives a mean coefficient of −1.7 × 10⁻⁶/K and a mean Grüneisen parameter of −0.35. In one direction the two sets' coefficients differ by up to 1.1 × 10⁻⁶/K. Both sets were chosen from the lattice alone, since none of the learned potentials could guide the choice.", "At 300 K the mean linear coefficient is −1.2 × 10⁻⁶/K: 3.7 along a, 1.9 along b and −9.2 along c. The mean coefficient is −1.7 at 200 K, −0.9 at 400 K, −0.6 at 500 K, −0.4 at 700 K, −0.3 at 1000 K and −0.2 at 1300 K, and averages −0.6 from 300 to 1000 K. The modes and the stiffness are kept as at 0 K, so above 300 K a real crystal's coefficient usually rises further than these do. At 100 K these wavevectors give −2.2, which may be far off, since they stand poorly for the lowest modes.", "At 300 K the coefficient is the mean Grüneisen parameter, −0.25, times the heat capacity, 2.22 J/(K cm³), over three times the bulk modulus, 155.3 GPa by Reuss's bound, all at the volume that zero-point motion gives at 0 K. The first two multiply to the thermal pressure coefficient, by which the pressure rises at fixed volume: −0.55 MPa/K. The full quasi-harmonic approximation, which lets the crystal soften as it swells and here, as a simplification, takes each frequency as a straight line in the strain, gives −1.2 × 10⁻⁶/K, and in insulators tends to overshoot.", "The lowest third of the modes, at 153 cm⁻¹ on average and with 59% of their kinetic energy on O, have a Grüneisen parameter of −1.66, and add −3.3 × 10⁻⁶/K to the mean coefficient. For the middle third (315 cm⁻¹, 65% on O) those are 0.68 and 1.2, and for the highest (663 cm⁻¹, 90% on O) 0.95 and 1.0. In the coarser set of wavevectors the parameters differ from these by up to 0.25, and the frequencies by up to 1%.", "Modes with a negative Grüneisen parameter, which stiffen as the crystal swells, take 3.8 × 10⁻⁶/K from the mean coefficient, which is more than the rest adds. They lie at 146 cm⁻¹ on average, with 75% of their kinetic energy on O.", "In so low a symmetry the expansion's principal directions needn't be the cell's axes. The three principal coefficients are −9.3, 1.9 and 3.8 × 10⁻⁶/K at 300 K. The lowest lies at 85° to a, 90° to b and 5° to c, and the highest at 5° to a, 90° to b and 85° to c. At that rate β changes by −0.13° for each 1000 K.", "Zero-point motion changes the static crystal's volume by +0.25%, and warming to 300 K by a further −0.14%, which makes 14.04 Å³ per atom. That takes the bulk modulus from the static crystal's 154.7 GPa to 158.2. The heat capacity at 300 K is 18.8 J/(K·mol of atoms) at constant volume, and 18.8 at constant pressure.", "The calculated modes' frequencies follow, in cm⁻¹ at the volume of 0 K, with each one's Grüneisen parameter under an even pressure in brackets. At q = (1/2, 0, 0), which stands for 12.5% of the zone: 28 (−4.59), 44 (−0.15), 88 (0.03), 130 (−0.15), 130 (0.72), 160 (−4.16), 209 (−2.09), 227 (−0.51), 230 (−1.78), 259 (0.00), 296 (−0.49), 308 (−1.09), 326 (−0.41), 348 (−0.41), 476 (2.83), 480 (0.81), 564 (0.75), 632 (1.67), 716 (−0.47), 719 (−0.59), 977 (1.19). At q = (1/2, 0, −1/2), which stands for 12.5% of the zone: 72 (−2.68), 116 (−5.53), 130 (0.56), 138 (−0.26), 184 (−3.25), 224 (2.61), 254 (2.73), 269 (1.07), 276 (−0.05), 286 (0.03), 289 (0.95), 323 (0.89), 356 (0.55), 387 (0.51), 450 (0.84), 453 (3.12), 469 (0.82), 620 (1.69), 711 (0.84), 958 (0.54), 1001 (0.69). At q = (1/4, 1/4, 0), which stands for 12.5% of the zone: 71 (−0.54), 79 (−0.31), 131 (−1.09), 160 (−2.13), 173 (−0.71), 188 (−0.93), 204 (−1.04), 233 (−0.52), 276 (0.31), 293 (0.23), 304 (−0.81), 309 (−0.36), 339 (−0.20), 364 (0.59), 371 (0.36), 468 (0.80), 613 (2.02), 703 (−0.22), 713 (−0.52), 799 (1.22), 876 (1.21). At q = (3/4, 1/4, 0), which stands for 12.5% of the zone: 91 (−0.48), 99 (−0.03), 120 (−0.27), 158 (−2.36), 184 (−1.05), 192 (−0.38), 204 (−1.42), 225 (−0.27), 271 (0.25), 297 (−0.12), 304 (−0.30), 310 (−0.53), 342 (−0.15), 354 (−0.02), 416 (0.72), 450 (0.87), 569 (2.35), 705 (−0.24), 711 (−0.50), 779 (1.11), 923 (1.21). At q = (1/4, 1/4, −1/2), which stands for 12.5% of the zone: 93 (−5.92), 114 (−4.22), 153 (−2.13), 172 (−1.80), 185 (0.14), 232 (0.33), 263 (2.16), 268 (2.09), 276 (1.15), 281 (1.97), 308 (1.40), 344 (0.88), 363 (0.43), 376 (0.59), 409 (0.41), 454 (0.83), 580 (1.88), 631 (1.50), 732 (0.65), 965 (0.67), 985 (0.69). At q = (3/4, 1/4, −1/2), which stands for 12.5% of the zone: 107 (−2.29), 123 (−3.99), 151 (−2.26), 165 (−1.55), 182 (−1.49), 239 (1.58), 261 (2.23), 268 (3.02), 277 (0.15), 289 (1.38), 310 (1.29), 357 (0.30), 362 (0.70), 386 (0.48), 415 (0.65), 438 (0.88), 543 (2.34), 675 (1.13), 719 (0.68), 959 (0.60), 996 (0.77). At q = (0, 1/2, 0), which stands for 12.5% of the zone: 102 (−0.72), 126 (0.67), 141 (−1.35), 161 (−3.04), 191 (−1.77), 205 (−0.46), 224 (−0.07), 234 (−0.02), 294 (0.31), 305 (−1.03), 319 (−0.16), 326 (0.09), 374 (0.40), 382 (1.18), 401 (0.76), 417 (0.53), 612 (2.16), 704 (−0.35), 705 (−0.38), 808 (1.21), 881 (1.17). At q = (0, 1/2, 1/2), which stands for 12.5% of the zone: 85 (−13), 108 (−7.46), 133 (−0.12), 150 (−2.60), 157 (−3.31), 262 (3.98), 265 (1.07), 278 (3.36), 288 (0.45), 335 (0.62), 356 (1.31), 371 (0.80), 372 (0.59), 381 (0.75), 413 (0.46), 413 (0.68), 593 (2.16), 684 (0.97), 729 (0.55), 963 (0.67), 978 (0.79).", "In DFT the crystal has no imaginary mode at the wavevectors that were calculated for these numbers, at the volume that it has at rest. It is stable throughout the zone in the learned potentials PET-OMAD and PET-MAD, on structures that the potentials relaxed and DFT didn't. But in the learned potential PET-OMat, which relaxes the structure in place of DFT, the crystal has an imaginary mode of 56i cm⁻¹ at rest or under a slight strain. None of the distortions that DFT tried, frozen in with nothing relaxed, lowers its energy noticeably. If it has a very soft mode after all, so few wavevectors miss what that adds. Left out are defects, melting and other changes of phase, and any anharmonicity beyond the modes' shift with strain.", "A separate calculation of its harmonic spectrum, by frozen waves, found no imaginary mode at its own wavevectors.", "The remaining notes are on the crystal's structure and ground state.", "The crystal lies 8 meV per atom above another structure of this formula, a measured one (COD 1528678) in space group C2/c."]}, "run_times": {"this_property": ["The learned potential PET-OMAD, relaxation, and quasi-harmonic phonons in supercells (7-atom unit cell): 61 s on 4 vCPUs (AMD EPYC).", "The learned potential PET-MAD, relaxation, and quasi-harmonic phonons in supercells (7-atom unit cell): 87 s on 4 vCPUs (AMD EPYC).", "The learned potential PET-OMat, relaxation, and quasi-harmonic phonons in supercells (7-atom unit cell): 2.5 min on 4 vCPUs (AMD EPYC).", "The learned potential PET-MAD, search for soft phonons and shears in small supercells, with nothing relaxed (7-atom unit cell, 15 irreducible q-points): 60 s on 4 vCPUs (AMD EPYC).", "The learned potential PET-OMat, search for soft phonons and shears in small supercells, with nothing relaxed (7-atom unit cell, 15 irreducible q-points): 45 s on 4 vCPUs (AMD EPYC).", "r²SCAN single point, 564 runs: from 7 s (21 atoms, 160 k-points) to 25 s (28 atoms, 42 k-points) on 16 vCPUs (AMD EPYC), summing to 2.3 h.", "r²SCAN single point, 368 runs: from 8 s (7 atoms, 216 k-points) to 28 s (14 atoms, 90 k-points) on 4 vCPUs (AMD EPYC), summing to 2.1 h.", "Together these used 46 vCPU-hours."]}}